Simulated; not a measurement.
{"property": "binding of a point defect to a dislocation", "host": "Si", "host_structure": "diamond-cubic", "dislocation": "Lomer edge dislocation", "burgers_vector": "1/2⟨110⟩, 3.85 Å long", "line": "⟨110⟩", "glide_plane": "{001}", "form": "5/7 ring (rings as seen along the line)", "defect": "Pb in place of Si", "series": ["Substitutes for Si, and its vacancy, at the Lomer edge dislocation in Si, by defect", "Pb in place of Si at the dislocations of Si, by dislocation", "Substitutional Pb at the Lomer edge dislocation in diamond-cubic elements, by host"], "definition": "The defect's energy in the perfect crystal less that at its best place found at the core, each over the same cell without it, so that a positive value means attraction. The defect is defined by the atoms added and removed, and may take any shape. The main value has the Fermi level at the middle of each method's own gap, and on each side the charge that HSE06 makes stable there, among those found. The cores' own bands keep their filling.", "cell": "A periodic cell of 560 atoms, 15.4 Å long along the line, has two straight dislocations of opposite sign. Each lies 19 Å from the nearest other, and the cell was strained to cancel its mean stress, except along the line. One dislocation takes the defect.", "method": "Plane-wave PAW DFT in our DFT code, at 0 K, with no vibrations or spin–orbit coupling. Every run has a cutoff of 330 eV (the middle of its fade, and below the program's default for many elements) and Gaussian smearing of 0.01 eV. r²SCAN relaxed the structures, at its own lattice. The values in HSE06 and a dielectric-dependent r²SCAN hybrid (8.5% exact exchange, which is 1/ε∞ in r²SCAN) are single points on those. Each supercell's energy follows our DFT code's search for lower electronic states, magnetic ones included. The reference is a perfect supercell of 576 atoms with the same length along the line. Forces are under 0.02 eV/Å, at the k-point (¼, ¼, ¼). Charged cells have Kumagai and Oba's correction, with r²SCAN's static permittivity (a mean of 11.7), and the two cells are aligned by the potential at the atoms farthest from the cores. A charge counts only where our own test finds its carriers bound to the defect, and not spread through the cell or along a core. A carrier that only a hybrid's own relaxation would trap is missed.", "search": "At the core the learned potential PET-MAD made 65 relaxations, from unlike sites and from random leaps. At each charge of the main search another learned potential relaxed 45 starts. DFT relaxed 9 structures: the lowest of those and some sites picked for their strain or bonding, and at other charges its own lowest and some with a bond opened. The perfect crystal was searched likewise, with 3 in DFT.", "known_errors": "This kind of calculation missed its small check against measurements. In Si, r²SCAN binds neutral O 44% and neutral B 90% more strongly than measured, and neutral Au 53% more weakly, though measurements average over sites. A weaker check of sites, mostly against images of nitride alloys, passed with 9 of 10: in eight cases in GaN, AlN and diamond (four from one experiment) r²SCAN puts the solute on the observed side of the core, as its size alone would, and in GaN it picks the dislocation that gathers more Al, but not the one that gathers more Mg. Binding energies in other hosts, and the charge levels, are unchecked. In 15 repeats, a cell with 1.8 times the atoms changed r²SCAN's binding by 0.025 eV (3%) on average, and by up to 0.08 eV (20%) for a charged dopant in GaAs. In 5, a longer line changed it by 0.016 eV (1%) on average. In 29 random cases, two searches from different seeds, one twice as wide and neither with exchanges of atoms, gave main values within 0.05 eV in 25. For a vacancy and an interstitial in SiC they differed by 0.6 and 0.7 eV (19 and 66%). In 6 cases the energy at some charge differed by over 0.1 eV, so the other charges and the levels are less sure. On 67 bindings in 14 semiconductors, r²SCAN in VASP differed by 0.024 eV (2%) on average, and at most by 0.18 eV (43%), for Cu in InP. That leaves out five in which VASP ended in another spin state, and those in which it gave no value. In 58 tests of r²SCAN, PBEsol and RPBE on small cells, these settings gave forces within 0.5% of those at 600 eV with the default cores.", "doubts": ["Some of these results are doubtful; see the notes after them."], "charge": {"at_the_core": 0, "in_the_perfect_crystal": 0}, "binding_energy_eV": {"r²SCAN": 1.25, "HSE06": 1.23, "dielectric-dependent r²SCAN hybrid": 1.26}, "agreement": "All find attraction. They span 0.03 eV, or 2% of their mean size.", "by_charge": {"+2": {"r²SCAN at the core": "leaves holes in a band", "r²SCAN in the perfect crystal": "leaves holes in a band"}, "0": {"r²SCAN at the core": "4 Si at 2.67–2.77 Å, 0.0 μB", "r²SCAN in the perfect crystal": "4 Si at 2.58 Å, 0.0 μB", "binding_eV": {"r²SCAN": 1.25, "HSE06": 1.23}}, "−2": {"r²SCAN at the core": "leaves electrons in a band", "r²SCAN in the perfect crystal": "leaves electrons in a band"}}, "charge_levels": {"about": "Transitions between the charges that count, in eV above the perfect crystal's valence edge, so with no shallow, hydrogen-like ones. HSE06 has only the charges that r²SCAN makes stable in or near its gap, at the core or in the crystal. The core's are given only within the window in which the clean core stays neutral, as judged by the clean array's bands and by opening a bond to trap two carriers.", "r²SCAN": {"crystal's_gap": 0.77, "in_the_perfect_crystal": "none found", "window": [0.21, 0.54], "at_the_core": "none found", "binding_eV_with_the_Fermi_level_at_the_window's_ends": [1.25, 1.25]}, "HSE06": {"crystal's_gap": 1.15, "in_the_perfect_crystal": "none found", "window": [0.23, 0.93], "at_the_core": "none found", "binding_eV_with_the_Fermi_level_at_the_window's_ends": [1.23, 1.23]}}, "by_place": {"about": "r²SCAN's binding at each unlike place that it relaxed, with the charge 0 there and in the perfect crystal. ", "columns": ["x from the core's middle (Å)", "y", "the clean site's volume (% over the crystal's)", "nearest atoms", "binding (eV)"], "rows": [[0.0, -3.0, 20.7, "4 Si at 2.67–2.77 Å", 1.25], [0.0, -4.5, 9.2, "4 Si at 2.65–2.67 Å", 0.77], [-2.2, -1.9, 10.8, "4 Si at 2.62–2.73 Å", 0.68], [-9.7, -7.5, -0.1, "4 Si at 2.56–2.60 Å", 0.0, "between the dislocations"], [0.0, 4.1, -10.9, "4 Si at 2.51–2.53 Å", -0.93]]}, "structures_in_r²SCAN": {"about": "Of the main states. Atoms are given in Å from the guest, with z along the line, and at the core y normal to {001}. The crystal's nearest neighbours are 2.36 Å apart. A Löwdin charge depends on its basis, and suits only a comparison of the two places.", "clean_core": {"period_ang": 3.85, "in_7.70_ang_of_line": {"rings_of_3_4_5_or_7_atoms": {"5": 4, "7": 4}, "atoms_without_their_four_usual_neighbours": {}}, "shortest_and_longest_bonds_ang": {"Si–Si": [2.27, 2.56]}, "least_and_greatest_bond_angle_deg": [96, 129]}, "at_the_core": {"ang_from_the_core's_middle": 3.0, "side": "away from the extra half-plane (stretched)", "clean_site's_Voronoi_volume_percent_over_the_crystal's": 20.7, "clean_site's_neighbours": {"Si": 4}, "electron's_potential_energy_at_the_clean_site_over_the_far_atoms'_eV": -0.7, "nearest_atoms": "4 Si at 2.67–2.77 Å", "ang_off_its_site": 0.12, "host_atoms_that_moved_over_0.3_bonds": 0, "Lowdin_charge_e": 0.08, "moment_added_to_the_cell_muB": 0.0, "atoms": ["Pb 0.00 0.00 0.00", "Si 0.00 -1.68 -2.07", "Si 0.00 -1.68 2.07", "Si 2.48 1.22 0.00", "Si -2.48 1.22 0.00", "Si 0.00 -0.13 3.88", "Si 0.00 -0.13 -3.88", "Si 1.98 -3.07 1.95", "Si -1.98 -3.07 1.95", "Si 1.98 -3.07 -1.95", "Si -1.98 -3.07 -1.95", "Si 2.72 2.50 1.96", "Si -2.72 2.50 1.96", "Si -2.72 2.50 -1.96", "Si 2.72 2.50 -1.96", "Si 4.23 -0.35 0.00", "Si -4.23 -0.35 0.00"]}, "in_the_perfect_crystal": {"nearest_atoms": "4 Si at 2.58 Å", "ang_off_its_site": 0.0, "host_atoms_that_moved_over_0.3_bonds": 0, "Lowdin_charge_e": 0.08, "moment_added_to_the_cell_muB": 0.0, "relaxation_volume_from_the_cell's_pressure_ang3": 14.3, "atoms": ["Pb 0.00 0.00 0.00", "Si 1.22 -0.86 2.10", "Si 1.22 -0.86 -2.10", "Si -2.43 -0.86 0.00", "Si 0.00 2.58 0.00", "Si 0.00 0.00 3.89", "Si 0.00 0.00 -3.90", "Si -3.38 0.00 1.95", "Si -2.26 -3.19 0.00", "Si -3.38 0.00 -1.95", "Si -1.13 3.19 1.95", "Si 2.26 3.19 0.00", "Si -1.13 3.19 -1.95", "Si 1.13 -3.19 1.95", "Si 3.39 0.00 1.95", "Si 1.13 -3.19 -1.96", "Si 3.39 0.00 -1.95"]}}, "notes_on_the_results": {"doubts": ["So whatever happens over about 5 Å from a core may owe more to the cell than to a lone dislocation."]}, "run_times": ["r²SCAN relaxation of the host alone in the dipole's cell, with a search for lower electronic states, in our DFT code (560 atoms): 302 s on 32 vCPUs (AMD EPYC).", "a search of a defect's sites and shapes, with the learned potential PET-MAD, 2 runs (560 to 576 atoms): 171 to 272 s each on 16 vCPUs (AMD EPYC).", "r²SCAN relaxation of the defect in the dipole's cell, with a search for lower electronic states, in our DFT code, 9 runs (560 atoms): 421 to 998 s each on 32 vCPUs (AMD EPYC, Intel Xeon).", "relaxations with a learned potential, and not DFT, 6 runs (560 to 576 atoms): 3 to 9 s each on one shared H100.", "HSE06 single point of the defect in the dipole's cell, with a search for lower electronic states, in our DFT code (560 atoms): 44 s on one H200.", "HSE06 single point of the host alone in the dipole's cell, with a search for lower electronic states, in our DFT code (560 atoms): 49 s on one H100.", "r²SCAN relaxation of carriers that the clean core traps, in the dipole's cell, with a search for lower electronic states, in our DFT code, 2 runs (560 atoms): 529 to 591 s each on 32 vCPUs (AMD EPYC).", "dielectric-dependent r²SCAN hybrid single point of the defect in the dipole's cell, with a search for lower electronic states, in our DFT code (560 atoms): 52 s on one H200.", "dielectric-dependent r²SCAN hybrid single point of the host alone in the dipole's cell, with a search for lower electronic states, in our DFT code (560 atoms): 56 s on one H200.", "r²SCAN relaxation of the host alone in the perfect supercell, with a search for lower electronic states, in our DFT code (576 atoms): 321 s on 32 vCPUs (AMD EPYC).", "r²SCAN relaxation of the defect in the perfect supercell, with a search for lower electronic states, in our DFT code, 3 runs (576 atoms): 392 to 534 s each on 32 vCPUs (AMD EPYC).", "HSE06 single point of the defect in the perfect supercell, with a search for lower electronic states, in our DFT code (576 atoms): 47 s on one H200.", "HSE06 single point of the host alone in the perfect supercell, with a search for lower electronic states, in our DFT code (576 atoms): 47 s on one H100.", "dielectric-dependent r²SCAN hybrid single point of the defect in the perfect supercell, with a search for lower electronic states, in our DFT code (576 atoms): 61 s on one H200.", "dielectric-dependent r²SCAN hybrid single point of the host alone in the perfect supercell, with a search for lower electronic states, in our DFT code (576 atoms): 56 s on one H200."]}